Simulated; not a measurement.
{"formula": "FrEuPS4", "space_group": "P2_1/m", "property": "electric field gradients and quadrupole couplings", "method": {"name": "r²SCAN+rVV10", "program": "dft", "known_error": "In our tests on 74 crystals, none a known magnet or with a U, 83 quadrupole couplings lay typically 10% from the measured ones, but small ones can be far off, and in four salts with nearly degenerate d orbitals Fe's Mössbauer splittings were mostly 1.6 to 3 times too large."}, "notes": ["The gradients are for atoms at rest. Vzz is the tensor's principal value of largest size. A coupling is the size of eQVzz/h, for the isotope's tabulated quadrupole moment Q (Stone, IAEA, INDC(NDS)-0833, 2021). A site's number counts its element's sites in the structure's order.", "Spin–orbit coupling is left out, which can move the gradients at and beside Eu. In our tests it moved some heavy elements' by next to nothing, and Bi's in Bi₂Se₃ by over half.", "We haven't compared a gradient at Eu with measurement, so the known error doesn't cover it.", "We haven't compared a gradient at Fr with measurement, so the known error doesn't cover it.", "The gradients are those of the magnetic state, whose order, uneven filling of the orbitals or slight distortion can give a site a gradient or an asymmetry that the structure's symmetry forbids. Where it makes a site's atoms differ, the largest is given. An NQR line leaves out the hyperfine field of that order, which would split it.", "The remaining notes are on the crystal's structure and ground state.", "Nearly all the compounds of Fr from which the hull is built are copies of like elements' compounds, so a missing competing phase is likelier than usual.", "r²SCAN can make the volume of a compound of divalent Eu 5% too small.", "r²SCAN puts europium's filled 4f states too high, so the real gap may be much wider than r²SCAN's.", "The ground state's two gaps alone don't show whether spin–orbit coupling has inverted the bands.", "With spin–orbit coupling a gap in r²SCAN+rVV10 is usually too narrow, unless the bands are inverted, so it needn't be nearer the real one than the gap without.", "r²SCAN+rVV10 can choose the wrong magnetic order, or give one to a crystal that really has none."], "caution": "Some of these results are doubtful; see the notes after them.", "structure": {"cell": {"a": 6.239, "b": 6.776, "c": 9.799, "beta": 111.51}, "sites": [["Fr", "2e", 0.1792, 0.25, 0.4159], ["Eu", "2e", 0.2854, 0.25, 0.969], ["P", "2e", 0.6721, 0.25, 0.8127], ["S", "2e", 0.8574, 0.25, 0.0348], ["S", "2e", 0.8788, 0.25, 0.6944], ["S", "4f", 0.4657, 0.0045, 0.7709]], "relaxed_in": "r²SCAN+rVV10", "starting_structure": "a guess, made by putting other elements into another crystal's structure, with its cell estimated from like compounds, by learned potentials and a fit to DFT's volumes"}, "values": {"sites": {"Fr": {"Vzz_1e21_V_per_m2": 15.0, "asymmetry": 0.67}, "Eu": {"Vzz_1e21_V_per_m2": -8.91, "asymmetry": 0.54, "isotope": "151Eu", "quadrupole_coupling_size_MHz": 195, "highest_NQR_line_MHz": 55.5}, "P": {"Vzz_1e21_V_per_m2": 0.85, "asymmetry": 0.98}, "S1": {"Vzz_1e21_V_per_m2": 17.2, "asymmetry": 0.08, "Vzz_axis": "towards a neighbouring P", "isotope": "33S", "quadrupole_coupling_size_MHz": 28.8, "highest_NQR_line_MHz": 14.4}, "S2": {"Vzz_1e21_V_per_m2": 18.3, "asymmetry": 0.16, "Vzz_axis": "towards a neighbouring P", "isotope": "33S", "quadrupole_coupling_size_MHz": 30.7, "highest_NQR_line_MHz": 15.4}, "S3": {"Vzz_1e21_V_per_m2": 17.7, "asymmetry": 0.07, "Vzz_axis": "towards a neighbouring P", "isotope": "33S", "quadrupole_coupling_size_MHz": 29.7, "highest_NQR_line_MHz": 14.8}}}, "ground_state": {"method": "r²SCAN+rVV10", "program": "dft", "energy_above_hull_meV_per_atom": 0, "magnetic_order": "ferromagnetic", "kind_of_order_is_decided_in_this_method": false}, "notes_on_the_results": {"notes": ["By Löwdin's projections, S1's p orbital along the axis of Vzz holds 1.22 electrons, and the two across it 1.71 each on average; S2's p orbital along the axis of Vzz holds 1.21 electrons, and the two across it 1.76 each on average; S3's p orbital along the axis of Vzz holds 1.21 electrons, and the two across it 1.73 each on average. These counts move charge from anions to cations, so they compare only between sites with like neighbours, and to about 0.03 electron. In our tests such counts followed large changes of a gradient, but not always those of about 10%.", "Where the asymmetry is near 1, Vzz's sign and axis say little.", "The remaining notes are on the crystal's structure and ground state.", "The magnetic order is undecided, since the lowest states are too close to rank with confidence."]}, "run_times": {"this_property": ["r²SCAN+rVV10 single point with electric field gradients (14 atoms, 96 k-points, spin-polarised): 46 s on 16 vCPUs (Intel Xeon).", "r²SCAN+rVV10 single point (14 atoms, 96 k-points, spin-polarised): 66 s on 16 vCPUs (Intel Xeon).", "Together these used 30 vCPU-minutes."]}}